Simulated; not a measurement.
{"property": "how strain changes a hop's barrier", "host": "θ-Al2O3", "formula": "Al2O3", "defect": "an interstitial Zr", "symbol": "Zr_i", "method": "Plane-wave PAW DFT, in a supercell of 190 sites with one k-point away from Γ, Gaussian smearing of 0.01 eV and no symmetry, at 0 K and without vibrations, dispersion or spin–orbit coupling. The starts are the lowest form and the highest saddle of the lowest path for long-range travel that a search with elastic bands had found in r²SCAN, without strain and with an older build. r²SCAN relaxed the atoms to 0.005 eV/Å without strain, and to 0.01 at each strain of the series. The saddle, to twice those forces, came from a minimum-mode search that tested its curvature and order once but not its ends, and was mostly followed by relaxations across that mode and our own Newton steps along it. HSE06 and PBEsol each moved the atoms again, without strain. Each method has its own lattice and elastic constants, and its cutoff's middle is 570 eV in r²SCAN, 510 eV in HSE06 and 510 eV in PBEsol. Each relaxed cell was searched for lower electronic states. A strained one starts from the unstrained structure and magnetic order, so another form may come lower under strain. Dipoles come from the stress less the perfect supercell's, averaged over the defect's own symmetry. Charged formation energies have Kumagai and Oba's correction, with r²SCAN's static permittivity and its slope in the strain. Their dipoles take the band edge's own slope, in place of the program's estimated offset. A barrier is a plain difference of energies.", "known_error": "This kind missed its check against measurements. The main methods missed five measured migration volumes, all small, by 93% of their mean size on average. Only one was in a host with a gap, germanium, where r²SCAN has the right sign but over twice the size. No saddle's anisotropy was checked. A migration volume can depend on the supercell's size, mostly in oxides and Ge. In r²SCAN a larger supercell changed 13 of 77 migration volumes by over 10% and 0.5 Å³, with a median of 19% among those. Ten of them were among the 32 in oxides, and two among the five in Ge.", "definitions": "Strain and stress are positive in tension. The conventional cell's a lies along x and its b in the plane of x and y, and tensors are listed as xx, yy, zz, yz, xz and xy. The elastic dipole is minus the formation energy's slope in the strain, with the atoms' chemical potentials fixed. The relaxation volume is that energy's slope in the pressure, where 1 Å³ is 6.24 meV/GPa. It's the crystal's change of volume at a fixed number of sites. An atom's listed neighbours are only its nearest, and may leave out bonds that are over about a tenth longer. A charged defect's values depend on where its electrons go, and have the Fermi level tied to the valence band's top unless they name the conduction band. Where a strain splits either edge, dipoles and slopes take its mean. The barrier is the saddle's energy over the lowest form's, which needn't lie beside it, and leaves out the defect's formation. The migration dipole is the saddle's less the mean over the lowest form's orientations, and a positive migration volume means that pressure raises the barrier. Under biaxial strain the crystal is a film on the named plane with a free face, and under uniaxial stress a bar along the named direction with free sides, both by linear elasticity.", "notes": ["In its lowest form the added Zr has taken a site of Al, and the lattice nearby has made room for the Al that it ousted.", "Another saddle on the path lay within 0.15 eV of this one, and could become the highest under strain.", "This charge needn't be the stable one at a given Fermi level.", "The series changes the barrier by more than the margin at which the search met another form. No such rival was strained, so at the larger strains this needn't be the barrier to travel.", "Without strain, one such path runs only along one line, or any equivalent one, and the search found none as low that spreads further.", "At some strains the program doubted the state or energy of the saddle (replaced_spins)."], "host_crystal": {"space_group": "C2/m", "a_b_c_Å": {"r²SCAN": [11.809, 2.91, 5.621], "HSE06": [11.802, 2.908, 5.615], "PBEsol": [11.814, 2.919, 5.635]}, "β_in_r²SCAN_degrees": 104.1, "volume_per_atom_Å3": {"r²SCAN": 9.37, "HSE06": 9.35, "PBEsol": 9.42}, "bulk_modulus_GPa": {"r²SCAN": 203, "HSE06": 203, "PBEsol": 190}, "elastic_constants_in_r²SCAN_GPa": {"C11": 298, "C12": 123, "C13": 147, "C15": -30, "C22": 428, "C23": 71, "C25": 16, "C33": 444, "C35": 17, "C44": 83, "C46": 23, "C55": 113, "C66": 133}, "band_gap_eV": {"r²SCAN": 5.57, "HSE06": 6.6, "PBEsol": 4.55}, "gap_under_pressure_meV_per_GPa": {"r²SCAN": 44.9, "HSE06": 45.4, "PBEsol": 44.9}}, "lowest_form": {"charge": 2, "net_spin_μB": 0, "structure_in_r²SCAN": {"point_group_within_0.1_Å": "1", "in_words": "One Zr has 6 O at 2.03 to 2.21 Å and 1 Al at 2.77 Å, and lies 0.21 Å from a site of Al, which in the perfect crystal has 6 neighbours at a mean 1.93 Å. One O has 3 Al at 1.81 to 1.97 Å and 1 Zr at 2.19 Å, and lies 0.54 Å from a site of O, which in the perfect crystal has 3 neighbours at a mean 1.83 Å. One Al lies between the sites, with 4 O at 1.81 to 1.89 Å and 3 Al at 2.48 to 2.50 Å. The host's other largest moves are Al by 0.62 Å, Al by 0.54 Å, O by 0.34 Å and O by 0.32 Å.", "nearest_atoms_Å": ["Zr 0.45 1.01 -1.09", "O 0.58 -0.74 0.22", "Al -1.03 -0.27 0.87", "Al 1.24 -0.49 1.90", "O -2.12 -1.73 1.05", "O -2.37 0.93 1.29", "O -0.44 -0.38 2.66", "Al 0.69 -2.04 -1.26", "O 0.25 2.70 0.01", "O 2.54 1.02 -0.81", "O -1.38 1.10 -2.13", "O 0.75 -0.53 -2.59", "O 0.73 2.58 -2.62", "Al -2.49 0.99 -0.69", "Al -2.87 -0.37 2.53"]}, "Bader_charges_and_volumes_in_r²SCAN": "Zr +2.38 e and 10.5 Å³; O -1.70 e and 12.1 Å³; Al +1.55 e and 7.9 Å³; the perfect host's Al +2.59 e and 3.3 Å³; the perfect host's O -1.73 e and 13.4 Å³", "elastic_dipole_eV": {"r²SCAN": [31.3, 31.0, 32.9, 0.4, 4.0, -3.9], "HSE06": [30.8, 30.7, 32.7, 0.4, 4.3, -3.8], "PBEsol": [28.0, 28.6, 30.3, 0.2, 3.5, -3.7]}, "relaxation_volume_Å3": {"r²SCAN": 25.0, "HSE06": 24.8, "PBEsol": 24.4}, "relaxation_volume_with_the_Fermi_level_at_the_conduction_band_Å3": {"r²SCAN": 39.4, "HSE06": 39.3, "PBEsol": 38.8}}, "saddle": {"charge": 2, "net_spin_μB": 0, "structure_in_r²SCAN": {"point_group_within_0.1_Å": "2/m", "in_words": "One Zr lies between the sites, with 6 O at 2.11 to 2.19 Å, 2 Al at 2.71 Å and 4 Al at 2.92 Å. One Al lies between the sites, with 4 O at 1.75 to 1.91 Å and 1 Al at 2.45 Å. A second has the same distances. A site of Al, which in the perfect crystal has 4 neighbours at a mean 1.76 Å, is empty, with 3 O at 1.96 to 1.97 Å and 1 O at 2.14 Å from its middle. A second has the same distances. The host's other largest moves are O by 0.41 Å, O by 0.41 Å, Al by 0.35 Å and Al by 0.35 Å.", "nearest_atoms_Å": ["Al -2.62 -0.02 0.70", "Al 2.62 0.02 -0.70", "Zr 0.00 0.00 0.00", "O -1.98 0.00 -0.94", "O 1.98 0.00 0.93", "O -2.80 -0.01 2.45", "O 2.80 0.01 -2.45", "O 4.00 -1.29 -0.57", "O -4.00 1.29 0.57", "O -4.01 -1.33 0.56", "O 4.01 1.33 -0.56", "O -0.20 -1.56 1.41", "O 0.20 -1.57 -1.41", "O -0.20 1.57 1.41", "O 0.20 1.56 -1.41", "Al -4.70 0.00 1.99", "Al 4.70 0.00 -1.99", "Al -1.54 -1.56 -1.93", "Al 1.53 -1.55 1.94", "Al -1.53 1.55 -1.94"]}, "Bader_charges_and_volumes_in_r²SCAN": "Zr +1.77 e and 12.7 Å³; Al +2.39 e and 4.6 Å³; Al +2.39 e and 4.6 Å³", "elastic_dipole_eV": {"r²SCAN": [26.6, 19.4, 42.9, 0.0, 8.3, 0.0], "HSE06": [25.7, 19.1, 42.3, 0.0, 8.4, 0.0], "PBEsol": [24.7, 16.8, 41.4, 0.0, 7.3, 0.0]}, "relaxation_volume_Å3": {"r²SCAN": 22.8, "HSE06": 22.3, "PBEsol": 22.6}, "relaxation_volume_with_the_Fermi_level_at_the_conduction_band_Å3": {"r²SCAN": 37.2, "HSE06": 36.9, "PBEsol": 37.0}}, "hop": {"largest_moves_between_its_ends": "Al by (-1.2, 0.0, -0.4) Å, Al by (-1.2, 0.0, -0.4) Å and Zr by (-0.8, 0.0, 0.8) Å", "barrier_eV": {"r²SCAN": 1.75, "HSE06": 1.77, "PBEsol": 1.39}, "migration_dipole_eV": {"r²SCAN": [-4.6, -11.5, 10.1, 0.0, 4.3, 0.0], "HSE06": [-4.9, -11.5, 9.8, 0.0, 4.2, 0.0], "PBEsol": [-3.3, -11.7, 11.1, 0.0, 3.8, 0.0]}, "migration_volume_Å3": {"r²SCAN": -2.1, "HSE06": -2.3, "PBEsol": -1.8}, "slopes_of_the_barrier": {"meV_per_%_of_biaxial_strain": {"(0 0 1)": {"r²SCAN": 203, "HSE06": 206, "PBEsol": 201}}, "meV_per_%_of_strain_under_uniaxial_stress": {"[1 0 0]": {"r²SCAN": 33, "HSE06": 36, "PBEsol": 27}}}, "classical_rates_with_an_assumed_prefactor_of_1e13_per_s": {"at_400_°C": {"log10_of_hops_per_s": {"r²SCAN": -0.1, "HSE06": -0.3, "PBEsol": 2.6}, "factor_at_1_GPa_of_pressure": {"r²SCAN": 1.3, "HSE06": 1.3, "PBEsol": 1.2}, "range_of_the_methods_in_decades": 2.8}}}, "agreement_of_the_methods": "Each of the defect's volumes and slopes has 3 methods. Of the 7 that aren't close to zero, they agree on every sign, and their range is a median 2% of the largest size.", "series_in_r²SCAN": {"hydrostatic_pressure": {"volume_change_%": [-1.5, 0.0, 1.5], "pressure_GPa": [3.14, 0.0, -2.97], "lowest_form": {"mean_distance_from_Zr_to_its_6_nearest_O_Å": [2.129, 2.136, 2.144]}, "saddle": {"mean_distance_from_Zr_to_its_6_nearest_O_Å": [2.134, 2.141, 2.145]}, "barrier_eV": [1.707, 1.748, 1.78]}, "biaxial_strain_on_(0 0 1)": {"strain_%": [-2.0, -1.0, 0.0, 1.0, 2.0], "stress_GPa": [-8.51, -4.3, 0.0, 4.27, 8.45], "volume_change_per_unit_strain": 1.5, "lowest_form": {"mean_distance_from_Zr_to_its_6_nearest_O_Å": [2.118, 2.127, 2.136, 2.146, 2.157]}, "saddle": {"mean_distance_from_Zr_to_its_6_nearest_O_Å": [2.129, 2.134, 2.141, 2.145, 2.152]}, "barrier_eV": [1.276, 1.528, 1.748, 1.927, 2.077]}, "uniaxial_stress_along_[1 0 0]": {"strain_%": [-1.0, 0.0, 1.0], "stress_GPa": [-2.09, 0.0, 2.14], "volume_change_per_unit_strain": 0.45, "lowest_form": {"mean_distance_from_Zr_to_its_6_nearest_O_Å": [2.135, 2.136, 2.138]}, "saddle": {"mean_distance_from_Zr_to_its_6_nearest_O_Å": [2.14, 2.141, 2.139]}, "barrier_eV": [1.711, 1.748, 1.767]}}, "run_times": ["r²SCAN relaxation and search for lower states of the perfect supercell, in the DFT code (190 atoms): 121 s on 8 vCPUs (AMD EPYC).", "r²SCAN relaxation and search for lower states, in the DFT code (191 atoms): 494 s on 8 vCPUs (AMD EPYC 9755).", "r²SCAN relaxations and searches for lower states under strain of the perfect supercell, in the DFT code, 3 runs (190 atoms): 175 to 450 s each on 8 vCPUs (AMD EPYC).", "r²SCAN relaxations and searches for lower states under strain, in the DFT code (191 atoms): 3,755 s on 8 vCPUs (AMD EPYC 9755).", "r²SCAN saddle search and search for lower states, in the DFT code (191 atoms): 1,980 s on 8 vCPUs (Intel Xeon 6975P-C).", "r²SCAN saddle searches and searches for lower states under strain, in the DFT code (191 atoms): 8,868 s on 8 vCPUs (AMD EPYC 9755).", "HSE06 relaxation and search for lower states of the perfect supercell, in the DFT code (190 atoms): 25 s on one H200.", "HSE06 relaxation and search for lower states, in the DFT code (191 atoms): 37 s on one H100.", "HSE06 saddle search and search for lower states, in the DFT code (191 atoms): 101 s on one H100.", "PBEsol relaxation and search for lower states of the perfect supercell, in the DFT code (190 atoms): 55 s on 8 vCPUs (AMD EPYC).", "PBEsol relaxation and search for lower states, in the DFT code (191 atoms): 117 s on 8 vCPUs (AMD EPYC 9755).", "PBEsol saddle search and search for lower states, in the DFT code (191 atoms): 248 s on 8 vCPUs (AMD EPYC 9755)."]}